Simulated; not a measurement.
{"material": "amorphous Hf₇₄Ti₁₄La₁₂ oxide", "nominal_atomic_percent": {"Hf": 25.17, "La": 4.08, "O": 65.99, "Ti": 4.76}, "how_its_cells_were_made": "The learned potential PET-MAD-S 1.6 cooled 6 melts of about 100 atoms (starting temperature 4200 to 4400 K) at 92 to 97 K/ps, with its pressure corrected to DFT's, to 45% of their starting temperature, and then to 300 K in a few ps. VASP, in r²SCAN+rVV10 without spin, then relaxed each glass's atoms and volume at 0 K. Springs kept the hot anions from pairing. So fast a quench leaves more disorder than a real glass has, and the composition may really crystallise or unmix.", "cell": "Number 1 of 6. One cell's values scatter about the glass's.", "atoms_in_the_cell": {"Hf": 25, "La": 4, "O": 66, "Ti": 5}, "structure": {"method": "A learned potential's quench, last relaxed in r²SCAN+rVV10 by our DFT code.", "cubic_cell_side_angstrom": 10.853, "positions_angstrom": {"Hf": [[2.67, 6.29, 8.62], [8.2, 9.61, 10.5], [8.52, 4.27, 7.39], [4.21, 8.33, 1.18], [4.87, 4.77, 0.13], [6.94, 6.79, 6.14], [10.61, 3.88, 9.75], [1.46, 9.19, 9.8], [2.5, 3.06, 2.65], [5.19, 4.13, 7.18], [9.07, 10.14, 5.22], [1.66, 5.58, 0.79], [6.06, 3.52, 3.02], [0.55, 1.55, 5.19], [0.45, 1.17, 1.24], [7.38, 6.5, 2.14], [6.4, 9.73, 7.25], [1.83, 7.48, 3.9], [1.93, 4.83, 5.72], [10.08, 7.04, 9.71], [4.52, 1.12, 1.23], [5.76, 9.62, 3.73], [10.04, 8.38, 2.16], [8.46, 0.83, 2.43], [2.75, 9.77, 6.85]], "La": [[9.83, 4.44, 3.57], [6.87, 1.85, 9.67], [10.44, 7.41, 6.36], [2.86, 2.32, 9.18]], "O": [[8.74, 5.81, 6.02], [10.31, 8.83, 4.2], [5.03, 3.6, 9.29], [1.02, 7.41, 2.04], [0.56, 6.04, 4.69], [2.37, 0.68, 5.59], [7.51, 0.35, 6.21], [4.65, 6.08, 9.27], [9.29, 6.58, 2.77], [10.44, 5.47, 0.21], [1.37, 7.09, 10.09], [1.44, 6.23, 7.1], [4.57, 10.29, 7.2], [1.25, 4.64, 2.55], [8.63, 3.19, 5.62], [9.98, 5.45, 8.38], [7.73, 4.47, 2.48], [5.58, 8.31, 5.23], [8.15, 7.67, 9.56], [2.76, 9.36, 0.4], [0.97, 1.85, 3.23], [7.41, 0.31, 0.76], [2.57, 1.33, 1.37], [5.17, 5.76, 5.86], [0.77, 2.87, 0.25], [4.94, 10.21, 1.97], [10.75, 8.47, 8.42], [6.89, 2.78, 7.37], [8.13, 8.61, 6.29], [3.2, 4.55, 7.37], [5.08, 0.34, 4.74], [1.82, 8.6, 5.53], [2.84, 3.22, 4.71], [2.78, 8.35, 8.34], [6.09, 7.82, 7.8], [8.15, 8.34, 1.34], [6.89, 5.35, 7.77], [5.8, 2.93, 1.02], [9.64, 0.98, 4.28], [10.06, 10.49, 1.91], [6.58, 5.87, 0.26], [10.31, 8.71, 0.07], [3.54, 6.45, 0.73], [8.75, 3.32, 9.24], [5.83, 7.8, 2.54], [5.05, 5.25, 2.7], [3.63, 8.15, 3.25], [1.8, 4.69, 9.64], [5.66, 3.19, 5.16], [0.4, 3.45, 5.67], [10.48, 0.17, 6.57], [7.7, 10.03, 3.66], [5.67, 8.4, 10.6], [0.69, 0.22, 10.32], [1.74, 10.73, 8.26], [3.18, 3.93, 0.89], [6.87, 6.33, 4.16], [7.22, 1.93, 3.61], [9.59, 2.24, 1.7], [3.09, 6.01, 4.48], [4.19, 2.21, 7.01], [4.56, 1.09, 10.14], [6.9, 10.28, 9.03], [9.21, 0.24, 9.37], [4.37, 2.23, 3.03], [0.37, 2.33, 8.4]], "Ti": [[10.74, 0.58, 8.5], [6.25, 7.12, 9.53], [3.99, 1.75, 5.28], [4.9, 6.62, 4.04], [7.22, 2.09, 5.58]]}}, "density": {"method": "The volume that VASP's r²SCAN+rVV10 gave after the learned potential's quench.", "known_error": "It was 4% from the measured density (root mean square) in 45 oxide glasses and dense films.", "g_per_cm3": 8.2}, "thermal_conductivity": {"method": "Calculated by the harmonic theory of Allen and Feldman, in r²SCAN+rVV10 without spin, by our plane-wave PAW DFT code. That relaxed the cell's atoms again at its volume, to 0.003 eV/Å, and found its force constants by perturbation theory, at 500 eV and Γ. They were interpolated to 4×4×4 wavevectors, with the long-ranged forces of the Born charges. A mode's diffusivity sums its couplings to the others by the heat flux, and we gave that sum's delta function a Gaussian's standard deviation of 1.1 meV, which is four spacings of the lower half of the modes. The modes have Bose–Einstein statistics, and the structure is frozen at every temperature. Anharmonicity, the long free paths of sound waves, any electrons' heat and a film's interfaces are left out.", "known_error": "It usually reads low, and it failed its check on films. For about 55 bulk oxide glasses at room temperature, it gave a median 0.8 of the measured value, and 0.65 to 1.1 for eight in ten. About a quarter of those were measured as diffusivities, which we multiplied by our own heat capacities. For 19 oxide and nitride films the median was 0.8 too, but that range was 0.5 to 1.6, and it predicted the changes between one laboratory's films no better than assuming none. In–Zn and In–Ga–Zn oxides read 0.45 to 0.75, and no oxide of Hf or Zr could be checked. Other temperatures are nearly unchecked, and the cold values can be much lower still, as Si₃N₄'s was at 100 K.", "at_300_k_w_per_m_k": 0.797, "along_x_y_and_z_at_300_k_w_per_m_k": [0.807, 0.784, 0.801], "by_temperature_w_per_m_k": {"100 K": 0.394, "150 K": 0.541, "200 K": 0.654, "250 K": 0.737, "300 K": 0.797, "400 K": 0.872, "500 K": 0.914, "600 K": 0.939}}, "dielectric_response": {"method": "Perturbation theory in r²SCAN+rVV10 by our DFT code, on a shifted 2×2×2 mesh, with the ions' part from the harmonic modes at Γ. One soft mode can dominate that part in a cell.", "known_error": "These weren't themselves checked against measurements. In 356 oxide cells both constants were a median 2% above those of a method in VASP, whose static constant erred by about 25% against measured oxides. That one was 1.6 to 1.8 times too high for five of nine films with much La or Zr, and only 0.4 to 0.6 of the four highest measured constants, those of Nb₂O₅, SrTa₂O₆, LaLuO₃ and a bismuth borate.", "electronic_dielectric_constant": 4.44, "static_dielectric_constant": 22.7, "mean_born_charges_e": {"Hf": 4.98, "La": 4.42, "O": -2.51, "Ti": 4.71}}, "run_times": ["r²SCAN+rVV10 relaxation, perturbation theory with a field and Allen–Feldman sums in our DFT code (100 atoms): 780 s on 16 vCPUs (AMD EPYC)."]}